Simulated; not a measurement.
{"material": "Pm-3m LuPd(110) on P-3m1 Sb₂Te(0001)", "family": "joints between two conductors", "design": {"substrate": "Sb2Te", "film": "LuPd", "fit": 1}, "method": "One abrupt interface between two stoichiometric slabs in vacuum, at 0 K, with the film strained to the substrate. Each crystal was relaxed beforehand in r²SCAN+rVV10 in VASP. The learned potential PET-MAD ranked its faces and endings, and with D3 chose the arrangement, and but for a ferromagnet set the film's thinning and inner displacements and each slab's far face, which DFT holds as they are. r²SCAN+rVV10 in our DFT code (PAW, 480 eV, dipole correction) relaxed up to 6 Å on each side of the interface, and the same atoms of each slab alone, for up to three pairs of endings. The values are those of the pair with the highest work of separation less what its two cuts cost in the potential.", "check_against_measurements": {"summary": "The works were compared with published values for 30 pairs. The 6 pairs of solid elements, whose values rest on estimated surface energies, were 0.27 J/m² off (root mean square), but the 24 of a metal on a carbide, nitride or boride, mostly measured as liquid drops and then raised by 28% (the median by which the solid metals' calculated surface energies exceed their liquids' measured surface tensions), were 1.3 J/m² too high on average, and their differences hardly beat predicting none (1.15 against 1.26 J/m²). The work functions of 41 faces, nearly all of elements, were 0.31 eV off, and 0.11 eV too low on average. Works between other compounds, and the distance, are unchecked. About a fifth of the library was added after this comparison: most of its magnets, ordered alloys and semimetals, every crystal of over 24 atoms, and those with Pr, Nd or a noble gas.", "properties": {"work of separation": {"bar": "missed, with an error in a change of 1.18 J/m², against a bar of 0.45 and 1.44 for predicting no change", "least_change_taken_as_resolved": "1.45 J/m²"}, "contact potential": {"bar": "missed, with an error in a change of 0.41 eV, against a bar of 0.30 and 0.82 for predicting no change", "least_change_taken_as_resolved": "0.45 eV"}}}, "known_limit": "Where our DFT code holds a lanthanide's 4f shell in the core, it uses pslibrary's PAW files with an added f projector. That projector was set by agreement with VASP, so a repeat in VASP isn't wholly independent. Where a line on other endings gives only their values, their warnings weren't printed. Such an ending may have a field, charge in its bands, next to no gap or rearranged atoms, as about half of those in a test of junctions did.", "warnings": ["The 4f electrons of Lu are held in the core, as for a trivalent atom.", "Nothing tests whether the two crystals would react, or whether this interface could be grown. Other faces, endings or oxygen contents can give very different values."], "caution": "Some of these results are doubtful; see the notes after them.", "substrate": {"formula": "Sb2Te", "space_group": "P-3m1", "lattice_lengths_A": [4.316, 4.316, 17.768], "face": "(0001)", "cells_in_the_ending": 1, "outer_planes_before_relaxing": "Te, Sb at 1.7 Å", "bare_work_function_eV": 4.4}, "film": {"formula": "LuPd", "space_group": "Pm-3m", "lattice_lengths_A": [3.395, 3.395, 3.395], "face": "(110)", "cells_in_the_ending": 1, "outer_planes_before_relaxing": "LuPd, LuPd at 2.4 Å", "bare_work_function_eV": 3.55}, "fit": "8 cells of LuPd(110) on 8 of Sb₂Te(0001), with [1-11] along [5-4-10], in 129.0 Å² and 152 atoms; the film is strained by +2.2% and −3.2% in the plane and +0.8% along its normal", "values": {"work_of_separation_J_per_m2": 1.39, "shortest_distance_across_A": 2.56, "contact_potential_eV": -0.85}, "standard_errors": {"contact_potential_eV": 0.03, "shortest_distance_across_A": 0.01}, "definitions": {"work_of_separation_J_per_m2": "The energy to part the interface into two relaxed slabs, with the film still strained.", "shortest_distance_across_A": "The shortest distance between an atom of the substrate and one of the film.", "contact_potential_eV": "The film's work function less the substrate's, on the bare faces that join.", "standard_errors": "Rough allowances for tied endings, a field in a slab or charge in r²SCAN's bands. They aren't statistical, and leave out the method's own error."}, "search": ["the learned potential PET-MAD, with D3's dispersion, relaxed 32 placings of 2 pairs of endings, and has a work of separation of 1.49 J/m² for this one", "Sb₂Te ends, before relaxing and in one cell of its face, in Te, Sb at 1.7 Å", "LuPd ends, before relaxing and in one cell of its face, in LuPd, LuPd at 2.4 Å"], "other_endings": ["in the same DFT with Sb₂Te ending in Sb, Sb at 1.5 Å, which ranks 0.01 J/m² behind: contact potential −0.79 eV and work of separation 1.38 J/m²", "another pair of endings ties with the first, in this ranking or in the potential's alone, so its values could have come first"], "bonding": "shortest distance across 2.56 Å (Pd–Te, the film's atom first); contacts within 1.17 times their covalent radii and 0.7 Å of both atoms' shortest: Pd–Te 6.2 per nm² at 2.56–3.23 Å, Lu–Te 10.8 per nm² at 2.93–3.38 Å, Lu–Sb 0.8 per nm² at 3.15 Å", "structure": {"cell_A": [[-2.158, 11.213, 0.0], [-10.789, -3.738, 0.0], [0.0, 0.0, 40.96]], "symbols": "Sb Sb Sb Sb Te Sb Te Sb Te Sb Sb Sb Sb Te Sb Te Sb Te Sb Sb Sb Sb Te Sb Te Sb Te Sb Sb Sb Sb Te Sb Te Sb Te Sb Sb Sb Sb Te Sb Te Sb Te Sb Sb Sb Sb Te Sb Te Sb Te Sb Sb Sb Sb Te Sb Te Sb Te Sb Sb Sb Sb Te Sb Te Sb Te Lu Pd Lu Pd Lu Pd Lu Pd Lu Pd Lu Pd Lu Pd Lu Pd Lu Pd Lu Pd Lu Pd Lu Pd Lu Pd Lu Pd Lu Pd Lu Pd Lu Pd Lu Pd Lu Pd Lu Pd Lu Pd Lu Pd Lu Pd Lu Pd Lu Pd Lu Pd Lu Pd Lu Pd Lu Pd Lu Pd Lu Pd Lu Pd Lu Pd Lu Pd Lu Pd Lu Pd Lu Pd Lu Pd Lu Pd Lu Pd", "substrate_atoms": 72, "positions_from_the_learned_potential_A": [[-8.63, 0.0, 6.78], [-8.63, 2.5, 8.29], [-6.48, 1.24, 10.59], [-8.63, -0.0, 12.11], [-8.63, 2.49, 14.66], [-6.47, 1.25, 16.35], [-8.64, -0.0, 18.34], [-8.55, 2.5, 20.17], [-6.29, 1.08, 22.4], [-10.78, 3.74, 6.78], [-10.78, 6.24, 8.29], [-8.64, 4.98, 10.59], [-10.79, 3.74, 12.11], [-10.79, 6.23, 14.66], [-8.63, 4.98, 16.35], [-10.73, 3.71, 18.37], [-10.76, 6.27, 20.18], [-8.28, 4.93, 22.16], [-4.31, 0.0, 6.78], [-4.31, 2.5, 8.29], [-2.16, 1.24, 10.59], [-4.32, -0.0, 12.11], [-4.32, 2.49, 14.66], [-2.16, 1.25, 16.35], [-4.46, 0.04, 18.43], [-4.45, 2.48, 20.23], [-2.27, 1.13, 21.72], [-6.47, 3.74, 6.78], [-6.47, 6.24, 8.29], [-4.32, 4.98, 10.59], [-6.47, 3.74, 12.11], [-6.47, 6.23, 14.66], [-4.32, 4.98, 16.35], [-6.48, 3.79, 18.23], [-6.27, 6.07, 20.22], [-3.75, 4.79, 22.31], [-8.63, 7.48, 6.78], [-6.47, -1.24, 8.29], [-6.48, 8.72, 10.59], [-8.63, 7.48, 12.11], [-6.47, -1.25, 14.66], [-6.47, 8.72, 16.35], [-8.61, 7.46, 18.44], [-6.56, -1.31, 20.29], [-6.63, 8.51, 22.15], [-10.78, -3.73, 6.78], [-10.78, -1.24, 8.29], [-8.64, -2.49, 10.59], [0.0, 0.0, 12.11], [-10.79, -1.25, 14.66], [-8.63, -2.49, 16.35], [-0.02, 0.0, 18.47], [-10.84, -1.11, 20.2], [-8.86, -2.6, 22.17], [-2.15, 3.74, 6.78], [-2.15, 6.24, 8.29], [-10.79, 1.24, 10.59], [-2.16, 3.74, 12.11], [-2.16, 6.23, 14.66], [-10.79, 1.25, 16.35], [-2.18, 3.71, 18.37], [-2.14, 6.27, 20.13], [-10.63, 1.83, 22.17], [-4.31, 7.48, 6.78], [-4.31, 9.97, 8.29], [-2.16, 8.72, 10.59], [-4.32, 7.48, 12.11], [-4.32, 9.97, 14.66], [-2.16, 8.72, 16.35], [-4.28, 7.42, 18.26], [-4.45, 9.91, 20.08], [-2.36, 8.77, 21.91], [-3.2, 7.26, 34.18], [-2.67, 4.46, 33.92], [-1.46, 5.62, 31.68], [-4.42, 6.09, 31.83], [-3.21, 7.25, 29.32], [-2.67, 4.45, 29.32], [-1.47, 5.61, 26.97], [-4.45, 6.11, 26.74], [-3.21, 7.19, 24.31], [-2.58, 4.37, 24.76], [-10.49, 0.25, 34.18], [-9.95, -2.55, 33.92], [-8.74, -1.39, 31.68], [-0.92, 2.82, 31.83], [-10.49, 0.24, 29.32], [-9.95, -2.56, 29.32], [-8.68, -1.45, 26.96], [-0.88, 2.81, 26.87], [-10.43, 0.08, 24.47], [-9.96, -2.65, 24.74], [-5.63, 4.92, 34.18], [-5.1, 2.12, 33.92], [-3.89, 3.28, 31.68], [-6.85, 3.75, 31.83], [-5.64, 4.92, 29.32], [-5.1, 2.11, 29.32], [-3.94, 3.34, 26.98], [-6.94, 3.75, 26.71], [-5.85, 5.01, 24.34], [-5.1, 2.25, 24.74], [-2.13, 1.65, 34.18], [-3.75, 10.06, 33.92], [-0.38, 0.01, 31.68], [-3.34, 0.48, 31.83], [-2.13, 1.65, 29.32], [-3.75, 10.05, 29.32], [-0.34, -0.04, 26.99], [-3.41, 0.5, 26.84], [-2.12, 1.63, 24.59], [-3.69, 10.05, 24.75], [-11.57, 5.85, 34.18], [-11.03, 3.05, 33.92], [-9.82, 4.22, 31.68], [-2.0, 8.42, 31.83], [-11.57, 5.85, 29.32], [-11.03, 3.05, 29.32], [-9.85, 4.16, 26.97], [-1.96, 8.39, 26.71], [-11.52, 5.82, 24.32], [-11.09, 2.99, 24.72], [-8.06, 2.58, 34.18], [-7.52, -0.22, 33.92], [-6.31, 0.95, 31.68], [-9.28, 1.41, 31.83], [-8.07, 2.58, 29.32], [-7.53, -0.22, 29.32], [-6.34, 0.97, 26.9], [-9.26, 1.37, 26.73], [-8.18, 2.56, 24.23], [-7.5, -0.28, 24.72], [-4.55, -0.69, 34.18], [-6.18, 7.73, 33.92], [-4.96, 8.89, 31.68], [-5.77, -1.86, 31.83], [-4.56, -0.69, 29.32], [-6.18, 7.72, 29.32], [-4.92, 8.92, 26.96], [-5.7, -1.82, 26.7], [-4.49, -0.59, 24.29], [-6.04, 7.78, 24.75], [-9.14, 8.19, 34.18], [-8.6, 5.39, 33.92], [-7.39, 6.55, 31.68], [-10.36, 7.02, 31.83], [-9.15, 8.19, 29.32], [-8.61, 5.38, 29.32], [-7.39, 6.57, 26.97], [-10.33, 6.98, 26.75], [-8.98, 8.14, 24.32], [-8.73, 5.38, 24.79]], "relaxed_positions_A": [[-8.63, 0.0, 6.78], [-8.63, 2.5, 8.29], [-6.48, 1.24, 10.59], [-8.63, 0.0, 12.11], [-8.63, 2.49, 14.66], [-6.47, 1.25, 16.35], [-8.62, 0.07, 18.47], [-8.39, 2.72, 20.22], [-6.2, 0.82, 22.73], [-10.78, 3.74, 6.78], [-10.78, 6.24, 8.29], [-8.64, 4.98, 10.59], [-10.79, 3.74, 12.11], [-10.79, 6.23, 14.66], [-8.63, 4.98, 16.35], [-10.87, 3.78, 18.22], [-10.84, 6.17, 20.04], [-8.81, 5.01, 22.32], [-4.31, 0.0, 6.78], [-4.31, 2.5, 8.29], [-2.16, 1.24, 10.59], [-4.32, 0.0, 12.11], [-4.32, 2.49, 14.66], [-2.16, 1.25, 16.35], [-4.39, -0.07, 18.36], [-5.47, 2.73, 20.52], [-2.36, 1.17, 21.72], [-6.47, 3.74, 6.78], [-6.47, 6.24, 8.29], [-4.32, 4.98, 10.59], [-6.47, 3.74, 12.11], [-6.47, 6.23, 14.66], [-4.32, 4.98, 16.35], [-6.49, 3.76, 17.97], [-5.77, 5.54, 21.06], [-3.22, 4.36, 23.03], [-8.63, 7.48, 6.78], [-6.47, -1.24, 8.29], [-6.48, 8.72, 10.59], [-8.63, 7.48, 12.11], [-6.47, -1.25, 14.66], [-6.47, 8.72, 16.35], [-8.67, 7.43, 18.47], [-6.51, -1.4, 20.34], [-6.58, 8.57, 22.23], [-10.78, -3.73, 6.78], [-10.78, -1.24, 8.29], [-8.64, -2.49, 10.59], [0.0, 0.0, 12.11], [-10.79, -1.25, 14.66], [-8.63, -2.49, 16.35], [-0.08, 0.03, 18.45], [-10.9, -1.06, 20.25], [-8.81, -2.65, 22.22], [-2.15, 3.74, 6.78], [-2.15, 6.24, 8.29], [-10.79, 1.24, 10.59], [-2.16, 3.74, 12.11], [-2.16, 6.23, 14.66], [-10.79, 1.25, 16.35], [-2.18, 3.72, 18.38], [-2.93, 6.0, 20.4], [-10.38, 1.53, 22.12], [-4.31, 7.48, 6.78], [-4.31, 9.97, 8.29], [-2.16, 8.72, 10.59], [-4.32, 7.48, 12.11], [-4.32, 9.97, 14.66], [-2.16, 8.72, 16.35], [-4.28, 7.47, 18.17], [-4.47, 9.97, 20.2], [-2.43, 8.62, 22.07], [-2.95, 7.25, 34.33], [-2.41, 4.45, 34.06], [-1.2, 5.61, 31.83], [-4.16, 6.08, 31.97], [-2.95, 7.24, 29.46], [-2.41, 4.44, 29.46], [-1.14, 5.63, 27.2], [-4.24, 6.13, 27.02], [-2.99, 7.02, 24.56], [-1.76, 4.13, 25.12], [-10.23, 0.24, 34.33], [-9.69, -2.56, 34.06], [-8.48, -1.4, 31.83], [-0.66, 2.81, 31.97], [-10.23, 0.24, 29.46], [-9.7, -2.57, 29.46], [-8.42, -1.51, 27.13], [-0.51, 2.73, 27.14], [-9.95, -0.08, 24.53], [-9.7, -2.8, 24.88], [-5.37, 4.91, 34.33], [-4.84, 2.11, 34.06], [-3.63, 3.27, 31.83], [-6.59, 3.74, 31.97], [-5.38, 4.91, 29.46], [-4.84, 2.1, 29.46], [-3.66, 3.37, 27.0], [-6.66, 3.8, 26.73], [-5.83, 5.1, 24.19], [-4.95, 2.26, 24.85], [-1.87, 1.64, 34.33], [-3.49, 10.05, 34.06], [-0.12, 0.0, 31.83], [-3.09, 0.47, 31.97], [-1.87, 1.64, 29.46], [-3.49, 10.05, 29.46], [-0.12, -0.1, 27.09], [-3.16, 0.53, 26.92], [-1.75, 1.49, 24.59], [-3.44, 9.92, 24.84], [-11.31, 5.85, 34.33], [-10.77, 3.05, 34.06], [-9.56, 4.21, 31.83], [-1.74, 8.41, 31.97], [-11.31, 5.84, 29.46], [-10.77, 3.04, 29.46], [-9.58, 4.16, 27.09], [-1.69, 8.35, 26.79], [-11.3, 5.7, 24.31], [-10.85, 2.89, 24.9], [-7.8, 2.58, 34.33], [-7.27, -0.23, 34.06], [-6.05, 0.94, 31.83], [-9.02, 1.4, 31.97], [-7.81, 2.57, 29.46], [-7.27, -0.23, 29.46], [-6.06, 1.03, 27.05], [-8.97, 1.34, 26.88], [-8.04, 2.58, 24.32], [-7.2, -0.27, 25.0], [-4.29, -0.7, 34.33], [-5.92, 7.72, 34.06], [-4.71, 8.88, 31.83], [-5.51, -1.87, 31.97], [-4.3, -0.7, 29.46], [-5.92, 7.71, 29.46], [-4.69, 8.91, 27.08], [-5.45, -1.81, 26.87], [-4.22, -0.64, 24.45], [-5.81, 7.75, 24.89], [-8.88, 8.18, 34.33], [-8.34, 5.38, 34.06], [-7.13, 6.54, 31.83], [-10.1, 7.01, 31.97], [-8.89, 8.18, 29.46], [-8.35, 5.37, 29.46], [-7.16, 6.58, 27.08], [-10.16, 6.92, 26.86], [-8.83, 8.2, 24.4], [-8.51, 5.42, 24.96]], "largest_force_eV_per_A": 0.045}, "notes_on_the_results": {"warnings": ["The interface has rearranged, moving an atom of Te in Sb₂Te by 1.7 Å. The work includes that, and another search could end elsewhere."]}, "run_times": ["structure search with the learned potential PET-MAD and D3 (152 atoms): 381 s on 16 vCPUs (AMD EPYC).", "r²SCAN+rVV10 relaxation of a slab in our DFT code, 4 runs (80 to 152 atoms): 231 to 4,291 s each on 16 vCPUs (AMD EPYC, Intel Xeon).", "r²SCAN+rVV10 single point of a slab in our DFT code, 2 runs (152 atoms): 944 to 1,167 s each on 60 vCPUs (AMD EPYC).", "r²SCAN+rVV10 relaxation of a slab in our DFT code, 2 runs (72 atoms): 47 to 79 s each on 16 vCPUs (AMD EPYC, Intel Xeon).", "r²SCAN+rVV10 single point of a slab in our DFT code, 2 runs (72 atoms): 113 to 271 s each on 16 vCPUs (AMD EPYC, Intel Xeon).", "r²SCAN+rVV10 single point of a slab in our DFT code (80 atoms): 408 s on 16 vCPUs (AMD EPYC)."]}